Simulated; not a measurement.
{"formula": "Cs2CdNp2S6", "space_group": "C2/m", "property": "Mössbauer parameters", "of": {"nucleus": "237Np"}, "method": {"name": "r²SCAN+rVV10", "program": "dft", "known_error": "In our tests its isomer shifts missed 6 measured ones by 6 mm/s on average, of a range of 92."}, "notes": ["The parameters are for atoms at rest. They are calculated with harder PAW data than usual. Velocities are for the γ ray of 59.54 keV. The coupling is eQVzz, for the ground level's tabulated quadrupole moment Q of +3886 mb (Stone, IAEA, INDC(NDS)-0833, 2021).", "The isomer shift is against NpAl₂, from the density at the nucleus by a straight line that is fitted to the measured shifts of 6 sites. So few sites, of which only one is in a metal, make the known error itself unsure. The one of Np(VI) was missed by 16 mm/s when it was left out of the fit. We haven't compared this nucleus's calculated couplings with measured ones.", "Spin–orbit coupling is left out, which can move the gradients at and beside Np. In our tests it moved some heavy elements' by next to nothing, and Bi's in Bi₂Se₃ by over half.", "The gradients are those of the magnetic state, whose order, uneven filling of the orbitals or slight distortion can give a site a gradient or an asymmetry that the structure's symmetry forbids.", "The remaining notes are on the crystal's structure and ground state.", "A partly filled 5f shell has several states in r²SCAN, and a calculation can end in one that is up to 0.1 eV per atom above the lowest, with another gap and another ranking of the magnetic orders.", "The ground state's moments on neptunium are the spins alone, without the orbital moments that spin–orbit coupling brings. The real moments on neptunium, and their order, may be quite different, or they may vanish.", "r²SCAN puts the filled 5f levels of neptunium too high and the empty ones too low, so the real gap may be much wider than r²SCAN's.", "With spin–orbit coupling a gap in r²SCAN+rVV10 is usually too narrow, so it needn't be nearer the real one than the gap without.", "r²SCAN+rVV10 can choose the wrong magnetic order, or give one to a crystal that really has none."], "structure": {"cell": {"a": 6.888, "b": 11.976, "c": 8.475, "beta": 104.9}, "sites": [["Cs", "4g", 0, 0.1621, 0], ["Cd", "2c", 0, 0, 0.5], ["Np", "4h", 0, 0.3339, 0.5], ["S", "4i", 0.2824, 0, 0.321], ["S", "8j", 0.2284, 0.1721, 0.68]], "relaxed_in": "r²SCAN+rVV10", "starting_structure": "a calculated one from the Alexandria database"}, "values": {"sites": {"Np": {"isomer_shift_mm_per_s": -4, "quadrupole_coupling_mm_per_s": null}}}, "ground_state": {"method": "r²SCAN+rVV10", "program": "dft", "energy_above_hull_meV_per_atom": 0, "magnetic_order": "antiferromagnetic"}, "notes_on_the_results": {"notes": ["At Np the calculation gives a quadrupole coupling eQVzz of +20.51 mm/s, from Vzz = +10.5 at 55° to its shortest bond (to S) and η = 0.08, with Vzz in 10²¹ V/m².", "No quadrupole coupling is given as a value, since the f shell may be partly filled, and this calculation can't be relied on for which of its orbitals are filled.", "No hyperfine field is given, since at Np it usually comes mostly from the 5f electrons' orbital moment, which needs spin–orbit coupling."]}, "run_times": {"this_property": ["r²SCAN+rVV10 single point with electric field gradients (22 atoms, 72 k-points, spin-polarised, 800 eV cutoff): 7.9 min on 32 vCPUs (Intel Xeon)."]}}